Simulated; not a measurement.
{"subject": "InAs with P on 3.12% of the As sites (5.6×10²⁰ cm⁻³)", "series": ["Dopants on 3.12% of the As sites of InAs (5.6×10²⁰ cm⁻³)", "P on As in InAs"], "host": {"name": "InAs", "space_group": "F-43m", "conventional_vectors_ang": {"a": [6.082, 0.0, 0.0], "b": [0.0, 6.082, 0.0], "c": [0.0, 0.0, 6.082]}, "about": "Its lattice was relaxed beforehand in our DFT code, with r²SCAN+rVV10.", "conduction_edge_at": "Γ", "valence_edge_at": "Γ"}, "cell": {"about": "One neutral dopant in a periodic cell with the undoped lattice, so the dopants form an ordered array, all of them substitutional, with no pairs, clusters or compensating defects. It doesn't show whether so much can be dissolved, or how much of it would be active in a real sample. In particular, one neutral dopant can't form a negative DX centre by taking another's electron.", "formula": "In32As31P", "nearest_dopants_apart_ang": 12.2, "vectors_ang": [[12.165, 0.0, 0.0], [0.0, 12.165, 0.0], [0.0, 0.0, 12.165]]}, "structure": {"method": "r²SCAN in VASP 6.6.1 (our patched build), on a k-mesh of 3×3×3, through Γ, with our own optimiser. PBEsol first relaxed 6 starts with no symmetry in a cell of 64 atoms: the dopant on its site, with its neighbours moved out or in, with a bond broken in either of two ways, and shaken. r²SCAN then relaxed the lowest few there, each with the symmetry that it nearly had, and the best once more with no symmetry and a bond stretched. A form with less symmetry is taken only if it's lower by about 0.03 eV. In r²SCAN, a dopant whose valence differs from the replaced atom's began with a moment, and unless one is given lost it, or was lower without it. A hybrid's own relaxation, which wasn't run, might trap a carrier that this leaves free.", "site": "As site, beside 4 In", "point_group": "-43m", "keeps_the_site's_symmetry": true, "dopant's_move_ang": 0.0, "bonds_ang": ["In 2.571", "In 2.571", "In 2.571", "In 2.571"], "the_replaced_atom's_bonds_ang": ["In 2.634", "In 2.634", "In 2.634", "In 2.634"], "atoms_near_the_dopant_ang": ["P 0.000 0.000 0.000", "In -1.484 1.484 1.484", "In 1.484 -1.484 1.484", "In -1.484 -1.484 -1.484", "In 1.484 1.484 -1.484"]}, "lattice_strain": {"method": "r²SCAN in VASP 6.6.1 (our patched build): the doped cell's stress, less the undoped cell's and corrected for the plane waves' cutoff and the forces left on its atoms, over the host's stiffness. This is the strain that would free the cell, to first order, averaged over the dopant's orientations. It includes the free carriers' own effect. The bands below are at the undoped lattice, and the gap's further change is the undoped host's under this strain, in r²SCAN.", "known_error": "Against measured lattices, for 17 dopants in Si, Ge, diamond, GaAs, GaSb and two oxides, the median error in the strain over the dopants' density was 0.25 Å³, or 9%, with every sign right, which passed our check. In those oxides, Nb's in SrTiO₃ was 1% too large, and Sn's in In₂O₃ 37% too small. It has no layered host.", "mean_linear_strain_percent": -0.105, "linear_strain_over_the_dopants'_density_ang3": -1.89, "gap's_further_change_eV": 0.017}, "bands": {"method": "Each method is a self-consistent run in VASP 6.6.1 (our patched build) on the structure above, with a Gaussian smearing of 0.08 eV and no spin–orbit coupling. Our own script unfolds its orbitals by projecting them on the host's Bloch states. A doped cell's band edge is where most of the weight of the host's edge state has gone, so the dopant's own states may lie in the gap beyond it. Where the dopant splits degenerate states, an edge or valley is the mean of those that fold onto one k-point of the cell. Changes are from the same cell with no dopant, and an edge's own shift is against the mean potential at the cores of the host's atoms beyond the dopant's neighbours. A share on an atom is that of the weight within all the atoms' spheres. Carriers count as free where over half of their orbital (or 35%, if that gives a whole number of them) lies on the host's few states nearest the edge, or nearly all on its nearest dozen, and the edge itself holds some. Two filled orbitals that share one such state evenly count as one. The plane waves reach 330 eV, with the PAW files As_GW, In_d_GW and P_GW. The array folds host states near the conduction edge onto each other, and the dopant's self-consistent potential mixes them. The scattering potential is the root-mean-square matrix element between those that first become nearly level, about 1.27 eV from the edge and 0.90 Å⁻¹ apart, times the cell's volume. Where a second band is nearly level at the same wavevector, the mean includes the element with it too, which may be zero by symmetry. In the Born approximation the rate of scattering between them goes as its square. It isn't a mobility, and says nothing of scattering between other states. It's left out where the dopant mixes them strongly with further levels.", "known_error": "For 11 isovalent dopants in tetrahedral hosts and In₂O₃, HSE06's change of gap, with the lattice free, always had the measured sign, and a median error of 0.02 eV, or 18% (15 to 34% in the meta-GGAs). It missed our check on the differences between one host's dopants. In our tests on F in ZnO and Al in Si, a cutoff of 620 eV with finer grids moved the meta-GGAs' change of gap, Fermi level and mass by at most 1%. For Al in 54 atoms of Si, a finer k-mesh moved HSE06's by 3%, 1% and under 1%. The array's shape matters. For 147 dopants in two shapes of cell, scaled to one concentration, r²SCAN's change of gap differed by a median of 0.012 eV (28% of it), and for one in ten by over 0.04 eV, or more than its own size. ", "HSE06, a screened hybrid": {"k_mesh": "2×2×2, shifted off Γ", "spin": "It was run without spin.", "outcome": "It gives no free carriers.", "undoped_gap_eV": 0.381, "gap_change_eV": 0.01, "conduction_edge": {"shift_eV": -0.001, "weight_kept_percent": 100, "on_the_dopant_percent": 1.6}, "valence_edge": {"shift_eV": -0.012, "weight_kept_percent": 100, "on_the_dopant_percent": 1.9}, "gap_between_the_cell's_filled_and_empty_bands_at_the_k_points_run_eV": 0.39, "conduction_band_at_the_level_that_one_electron_for_each_dopant_would_reach": {"slope_over_the_undoped_band's": 1.0, "at_each_pair_of_k_points": [1.0, 0.99, 0.99, 1.0], "with_only_the_seven_nearest_put_down_to_the_array": 1.0, "with_the_array's_own_slowing": 1.0, "weight_kept_percent": 100, "on_the_dopant_percent": 1.3, "mostly_in_its_shell": "s", "on_the_replaced_atom_when_undoped_percent": 1.2}, "scattering_potential_for_electrons_eV_ang3": 17.0}, "r²SCAN, a meta-GGA": {"k_mesh": "6×6×6, shifted off Γ", "spin": "It was run without spin.", "outcome": "It gives no free carriers.", "gap_change_eV": 0.01, "conduction_edge": {"shift_eV": -0.001, "weight_kept_percent": 100, "on_the_dopant_percent": 1.5}, "valence_edge": {"shift_eV": -0.011, "weight_kept_percent": 100, "on_the_dopant_percent": 1.9}, "conduction_band_at_the_level_that_one_electron_for_each_dopant_would_reach": {"slope_over_the_undoped_band's": 0.99, "at_each_pair_of_k_points": [0.99, 0.99, 0.99, 1.0], "with_only_the_seven_nearest_put_down_to_the_array": 0.99, "with_the_array's_own_slowing": 0.99, "weight_kept_percent": 100, "on_the_dopant_percent": 1.3, "mostly_in_its_shell": "s", "on_the_replaced_atom_when_undoped_percent": 1.1}, "scattering_potential_for_electrons_eV_ang3": 18.0}, "TASK, a meta-GGA made for band gaps": {"k_mesh": "6×6×6, shifted off Γ", "spin": "It was run without spin.", "outcome": "It gives no free carriers.", "gap_change_eV": 0.014, "conduction_edge": {"shift_eV": 0.003, "weight_kept_percent": 100, "on_the_dopant_percent": 1.7}, "valence_edge": {"shift_eV": -0.012, "weight_kept_percent": 100, "on_the_dopant_percent": 1.9}, "conduction_band_at_the_level_that_one_electron_for_each_dopant_would_reach": {"slope_over_the_undoped_band's": 0.99, "at_each_pair_of_k_points": [0.99, 0.99, 0.99, 0.99], "with_only_the_seven_nearest_put_down_to_the_array": 0.99, "with_the_array's_own_slowing": 0.99, "weight_kept_percent": 100, "on_the_dopant_percent": 1.5, "mostly_in_its_shell": "s", "on_the_replaced_atom_when_undoped_percent": 1.3}, "scattering_potential_for_electrons_eV_ang3": 19.0}, "LAK, a meta-GGA made for gaps and bonding": {"k_mesh": "6×6×6, shifted off Γ", "spin": "It was run without spin.", "outcome": "It gives no free carriers.", "gap_change_eV": 0.009, "conduction_edge": {"shift_eV": -0.002, "weight_kept_percent": 100, "on_the_dopant_percent": 1.5}, "valence_edge": {"shift_eV": -0.012, "weight_kept_percent": 100, "on_the_dopant_percent": 1.9}, "gap_between_the_cell's_filled_and_empty_bands_at_the_k_points_run_eV": 0.597, "conduction_band_at_the_level_that_one_electron_for_each_dopant_would_reach": {"slope_over_the_undoped_band's": 0.99, "at_each_pair_of_k_points": [0.99, 0.99, 0.99, 1.0], "with_only_the_seven_nearest_put_down_to_the_array": 0.99, "with_the_array's_own_slowing": 0.99, "weight_kept_percent": 100, "on_the_dopant_percent": 1.3, "mostly_in_its_shell": "s", "on_the_replaced_atom_when_undoped_percent": 1.2}, "scattering_potential_for_electrons_eV_ang3": 18.0}}, "run_times": ["PBEsol relaxation of a doped cell in VASP, 6 runs (64 atoms): 285 to 899 s each on 8 vCPUs (AMD EPYC).", "r²SCAN relaxation of a doped cell in VASP (64 atoms): 785 s on 16 vCPUs (AMD EPYC).", "r²SCAN relaxation of a doped cell in VASP (64 atoms): 1,490 s on 32 vCPUs (AMD EPYC).", "r²SCAN stress of the doped cell in VASP (64 atoms): 1,110 s on 32 vCPUs (Intel Xeon).", "r²SCAN stress of the undoped cell in VASP (64 atoms): 1,193 s on 32 vCPUs (AMD EPYC).", "r²SCAN bands of the doped cell in VASP (64 atoms): 1,028 s on 32 vCPUs (AMD EPYC).", "r²SCAN bands of the undoped cell in VASP (64 atoms): 890 s on 32 vCPUs (AMD EPYC).", "TASK bands of the doped cell in VASP (64 atoms): 1,149 s on 32 vCPUs (AMD EPYC).", "TASK bands of the undoped cell in VASP (64 atoms): 1,438 s on 32 vCPUs (AMD EPYC).", "LAK bands of the doped cell in VASP (64 atoms): 850 s on 32 vCPUs (Intel Xeon).", "LAK bands of the undoped cell in VASP (64 atoms): 1,113 s on 32 vCPUs (AMD EPYC).", "HSE06 bands of the doped cell in VASP (64 atoms): 8,487 s on 32 vCPUs (AMD EPYC).", "HSE06 bands of the undoped cell in VASP (64 atoms): 6,549 s on 32 vCPUs (AMD EPYC)."]}